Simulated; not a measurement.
{"formula": "SrCoP2O7", "space_group": "P2_1/c", "property": "band gap", "method": {"name": "HSE06, without phonons or spin–orbit coupling", "program": "dft", "known_error": "In our tests on 44 magnetic insulators of 3d metals, HSE06 missed the measured gap, mostly an edge of absorption, by 0.7 eV on average, and was usually too wide."}, "notes": ["Excitations within a partly filled d shell can absorb light far below this gap.", "Coordinates of k are in the reciprocal axes of the conventional cell.", "The remaining notes are on the crystal's structure and ground state.", "r²SCAN+U can choose the wrong magnetic order, or give one to a crystal that really has none."], "caution": "The crystal's structure or ground state is in some doubt; see the notes after the results.", "structure": {"cell": {"a": 5.337, "b": 8.243, "c": 13.774, "beta": 112.68}, "sites": [["Sr", "4e", 0.0082, 0.1609, 0.2219], ["Co", "4e", 0.2829, 0.6493, 0.6048], ["P", "4e", 0.3344, 0.1996, 0.0193], ["P", "4e", 0.4176, 0.0352, 0.6655], ["O", "4e", 0.1139, 0.1846, 0.9095], ["O", "4e", 0.1935, 0.0601, 0.7053], ["O", "4e", 0.2688, 0.0986, 0.1], ["O", "4e", 0.3198, 0.1135, 0.55], ["O", "4e", 0.3179, 0.6191, 0.7655], ["O", "4e", 0.3775, 0.6668, 0.4733], ["O", "4e", 0.4784, 0.6413, 0.1525]], "relaxed_in": "r²SCAN+U (U = 2.3 eV on Co)", "starting_structure": "a measured one from the Crystallography Open Database"}, "values": {"band_gap_eV": 4.96, "gap_type": "direct", "valence_top_at": "zone-boundary point k = (0, 0.5, 0)", "conduction_bottom_at": "zone-boundary point k = (0, 0.5, 0)", "least_direct_gap_eV": 4.96, "sizes_of_the_largest_moments_within_atomic_spheres_μB": {"Co": 2.6}}, "ground_state": {"method": "r²SCAN+U", "program": "dft", "energy_above_hull_meV_per_atom": 0, "band_gap_eV": 3.81, "magnetic_order": "antiferromagnetic", "kind_of_order_is_decided_in_this_method": false}, "notes_on_the_results": {"notes": ["The remaining notes are on the crystal's structure and ground state.", "The magnetic order is undecided, since the lowest states are too close to rank with confidence."]}, "run_times": {"this_property": ["HSE06 single point with band energies (44 atoms, 18 k-points, bands at 1 k-point, spin-polarised): 2.2 min on 32 vCPUs (AMD EPYC)."]}}